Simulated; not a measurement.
{"formula": "Ca3In2Si3O12", "space_group": "Ia-3d", "property": "point defect", "of": {"defect": "Co on In's site"}, "method": {"name": "r²SCAN supercell at one k-point, searched from several starting structures in PBEsol, corrected for its size, and set against HSE06's band edges", "program": "VASP 6.6.1, with our DFT code for the band edges and the permittivity, and pydefect 0.10.1 for the correction", "known_error": "Twenty-nine levels of Ti to Cu, nearly all in tetrahedral semiconductors, were 0.2 eV from measured ones on average, but both in gaps of over 3.5 eV were 0.8 too high; formation energies were 0.5 eV off for Schottky and Frenkel pairs, nearly all in halides, and a like calculation of neutral oxygen vacancies was 0.8 eV off."}, "notes": ["An electron that might trap itself beside it wasn't sought. Only the nearest neighbours are listed, so longer bonds may be left out. HSE06 often makes so wide a gap too narrow, by a few tenths of an eV or, in the widest, by over 2 eV, so levels may lie further from one edge or both than is given, and one just inside the true gap may be missed. The edges' error also passes into the formation energies of charged states, and of those with a shallow or localised carrier.", "The remaining notes are on the crystal's structure and ground state.", "The gap in r²SCAN is typically 20 to 30% too narrow, by our tests."], "caution": "Some of these results are doubtful; see the notes after them.", "values": {"host_band_gap_eV": 5.66, "stable_charges": [1, 0, -1], "further_charges_may_be_stable": true, "transition_levels": [{"charges": "+1/0", "above_valence_band_eV": 1.34, "below_conduction_band_eV": 4.32}, {"charges": "0/-1", "above_valence_band_eV": 2.88, "below_conduction_band_eV": 2.79}], "formation_energy_with_fermi_level_at_valence_band_top_eV": {"+1": -0.63, "0": 0.71, "-1": 3.58, "-2": 9.39}, "formation_energy_with_fermi_level_in_mid_gap_eV": 0.71, "growth_for_these_energies": {"favours_the_defect": "most", "chemical_potentials_from_elements_at_0_K_eV": {"Co": -1.72, "In": -3.17}, "in_equilibrium_with": ["O₂ gas at 1000 K and 1 bar", "solid CaSiO₃ from the Materials Project", "solid Co₃O₄ from the Materials Project"]}, "unpaired_electrons": {"+1": 1, "0": null, "-1": 3}, "capture_of_a_carrier": {"charge_before": -1, "captures": "hole", "zero_phonon_line_eV": 2.88, "relaxation_energy_eV": 0.86, "mean_phonon_energy_meV": 79, "huang_rhys_factor": 10.9, "classical_barrier_to_nonradiative_capture_eV": 1.19, "emission_peak_if_radiative_eV": 2.02, "emission_width_at_300_K_eV": 0.64}}, "structure": {"cell": {"a": 12.331}, "sites": [["Ca", "24c", 0.125, 0, 0.25], ["In", "16a", 0, 0, 0], ["Si", "24d", 0.375, 0, 0.25], ["O", "96h", 0.0404, 0.0528, 0.6611]], "relaxed_in": "r²SCAN", "starting_structure": "a calculated one from the Materials Project"}, "ground_state": {"method": "r²SCAN", "program": "our DFT code", "energy_above_hull_meV_per_atom": 0, "magnetic_order": "none"}, "notes_on_the_results": {"notes": ["Charges from +4 to −2 were calculated, in a supercell of 80 atoms whose images lie 10.7 Å apart. There, at one mean-value k-point, away from Γ, VASP relaxed 35 defect structures with PBEsol, and then, with r²SCAN, the best at each charge that the defect held. A relaxation stops, often at its first step in the second functional, once it is predicted to gain under 4 meV more in the first or 8 meV in the second, and that gain is counted. One that runs out of steps may have up to 50 meV left. The size correction (after Kumagai and Oba) uses a static permittivity of 9.6.", "Aligned by the mean electrostatic potential, HSE06's valence-band top lies 0.81 eV below r²SCAN's, and its conduction-band bottom 0.27 eV above r²SCAN's, whose gap is 4.59 eV with the supercell's settings. Unless it is said below, a deep level stays put while those edges move, so its depth changes by that edge's shift.", "At a charge of 0, with four unpaired electrons and 80% of the atoms' spin on one Co, it has 6 O at 2.04 Å, where In had 6 O at 2.15 Å. At a charge of −1, with three unpaired electrons and 91% of the atoms' spin on one Co, it has 6 O at 2.12 Å, where In had 6 O at 2.15 Å. At a charge of +1, with one unpaired electron and 85% of the atoms' spin on one Co, it has 6 O at 1.92 to 1.95 Å, where In had 6 O at 2.15 Å. At a charge of +2, with two unpaired electrons and 75% of the atoms' spin on one Co, it has 6 O at 1.92 Å, where In had 6 O at 2.15 Å.", "At a charge of −1 the defect can capture a hole from the valence-band top, which frees 2.88 eV. The atoms then move, by 1.5 amu^½ Å in mass-weighted distance, and give 0.86 eV to phonons, so the emission peaks at 2.02 eV. Of that relaxation, 0.40 eV is the correction for the cell's size, mostly for the ions' polarisation beyond it. The motion and its forces are only those within the cell. By the forces that set off that motion, the phonons' mean energy is 79 meV, and so the Huang–Rhys factor is 11. That makes the band 0.61 eV wide at half its height in the cold, and 0.64 eV at 300 K. The two states' parabolas cross 1.2 eV up, which is the classical barrier to capture without light. Any error in HSE06's gap passes into these energies. Stiff modes rule the phonons' mean energy, so the Huang–Rhys factor is a lower bound. This isn't the light of a transition within Co's own d or f shells, which wasn't calculated. The hole is taken from its band's edge, though by this method it first traps itself in this crystal, by 0.88 eV, which would lower the zero-phonon line by as much. In our tests in GaN, this method's emission peaks were 0.15 to 0.9 eV too low.", "At a charge of −2 at least one starting structure didn't settle, or rearranged the whole cell, and is left out. Where Co has a partly filled d or f shell, its levels are less sure, since r²SCAN misplaces such a shell. The spin isn't settled, since with no unpaired electrons the charge of 0 lies only about 0.11 eV higher than with four.", "At a charge of +2, but for the move of the valence-band top to HSE06's, holes are bound hardly more deeply than in the perfect crystal, if at all, and may lie on the host. So that charge isn't counted. Whether a charge more positive than +1 is stable isn't known, since that turns on an energy that this method can't give.", "These numbers aren't settled, and are only for information. With the Fermi level at the valence-band top, the formation energy came out at 0.98 eV at a charge of +4 and −1.15 eV at +2. Counted from the valence-band top, the runs put the level (+2/+1) at 0.52 eV.", "O₂ is taken as no richer than at 1000 K and 1 bar, and all else is at 0 K. With the Fermi level less than 0.63 eV above the valence-band top, or less than 2.08 eV below the conduction-band bottom, its energy is below zero, so it would form until it had pushed the Fermi level back."]}, "run_times": {"this_property": ["Our DFT code, r²SCAN single point (80 atoms, 3×3×3 k-mesh): 11 s on 16 vCPUs (AMD EPYC).", "Our DFT code, HSE06 single point (80 atoms, 2×2×2 k-mesh): 2.9 min on 32 vCPUs (AMD EPYC).", "Our DFT code, r²SCAN single point with band energies (80 atoms, 3×3×3 k-mesh, bands at 4 k-points): 12 s on 16 vCPUs (AMD EPYC).", "Our DFT code, r²SCAN DFPT Γ-point phonons, permittivity and Born charges with their ground state (80 atoms, 3×3×3 k-mesh, further k-points of its own for the field's response): 5.4 min on 16 vCPUs (AMD EPYC).", "pydefect, finite-size charge corrections, 40 runs: 2 to 3 s each on 4 vCPUs (AMD EPYC), summing to 96 s.", "Its runs, timed or not, include those on the perfect crystal, and any on an element, but not those behind its hull of competing phases."]}}